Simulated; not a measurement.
{"formula": "K2NiRh3F12", "space_group": "R-3m", "property": "band gap", "method": {"name": "HSE06, without phonons or spin–orbit coupling", "program": "dft", "known_error": "In our tests HSE06 and r²SCAN disagreed on which magnets are half-metals, as on Co₂MnSi and Co₂FeSi, and we have no test of one spin's gap against measurement."}, "notes": ["HSE06 exaggerates a metal's splitting of the spins, and can make a half-metal of one that really has no such gap, or no moments.", "The calculation keeps the crystal's symmetry, so it could miss a gap that needs orbitals or charges to order, or atoms to pair.", "Spin–orbit coupling, which is left out, can open a gap in a partly filled 4d or 5d shell.", "An atomic sphere holds only a third to three quarters of a 4d or 5d ion's spin.", "The remaining notes are on the crystal's structure and ground state.", "r²SCAN+U can choose the wrong magnetic order, or give one to a crystal that really has none."], "caution": "The crystal's structure or ground state is in some doubt; see the notes after the results.", "structure": {"cell": {"a": 7.422, "c": 17.764}, "sites": [["K", "6c", 0, 0, 0.3363], ["Ni", "3a", 0, 0, 0], ["Rh", "9d", 0.5, 0, 0.5], ["F", "18h", 0.1323, 0.8677, 0.9423], ["F", "18h", 0.1309, 0.8691, 0.1986]], "relaxed_in": "r²SCAN+U (U = 2.4 eV on Ni)", "starting_structure": "a calculated one from the Alexandria database"}, "values": {"band_gap_eV": 0.0, "gap_of_one_spin_eV": 3.63, "sizes_of_the_largest_moments_within_atomic_spheres_μB": {"Ni": 1.75, "Rh": 0.25}}, "ground_state": {"method": "r²SCAN+U", "program": "dft", "energy_above_hull_meV_per_atom": 60, "band_gap_eV": 0.0, "magnetic_order": "ferromagnetic"}, "notes_on_the_results": {"notes": ["It is a half-metal in HSE06: the majority spin has a gap of 3.63 eV, with the Fermi level about 2.3 eV above the gap's lower edge.", "In r²SCAN+U it is a half-metal too.", "The remaining notes are on the crystal's structure and ground state.", "The ground state's Fermi level lies about 0.1 eV above a gap of about 1.0 eV, with 1 electron between them for every 18 atoms.", "The crystal comes out as a metal with its U, which suits insulators: a U favours moments, and an order of charges or orbitals that would open a gap can be missed."]}, "run_times": {"this_property": ["HSE06 single point with band energies (18 atoms, 4×4×4 k-mesh, bands at 3 k-points, spin-polarised): 3.8 min on 16 vCPUs (Intel Xeon).", "HSE06 single point with band energies (18 atoms, 4×4×4 k-mesh, bands at 3 k-points, spin-polarised): 1.8 min on 32 vCPUs (Intel Xeon).", "PBEsol+U single point, 2 runs (18 atoms, 2×2×2 k-mesh, spin-polarised): 7 to 8 s each on 4 vCPUs (Intel Xeon).", "PBEsol+U search for the lowest filling of the orbitals (18 atoms, 2×2×2 k-mesh, spin-polarised, light settings): 57 s on 4 vCPUs (Intel Xeon).", "Together these used 2.0 vCPU-hours."]}}